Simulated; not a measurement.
{"material": "amorphous SiO₂/largely crystalline HfO₂ with an oxide layer of 75% Ta and 25% Li", "family": "dipole layers between amorphous silica and largely crystalline hafnia", "design": {"dopant": "Li", "codopant": "Ta", "share": 75}, "added_cations_1e14_per_cm2": {"Li": 1.81, "Ta": 5.44}, "method": "Learned potentials made this structure. NEP89 quenched the two films, and PET-MAD relaxed them, and then, with every mass set to 25 u, melted the middle of the stack at 5000 K, held it at 3200 K for 4.5 ps, cooled it to 1400 K in 9 ps and then to 100 K, and relaxed it. r²SCAN at 500 eV (PAW, Γ point, dipole correction) then relaxed it for up to 12 steps, towards 0.12 eV/Å. Atoms tagged 0 stayed where the potentials put them, and those tagged 2 moved as one body. The undoped stacks' and crystalline oxides' values were calculated beforehand in the DFT code, with the same PAW files. A threshold shift is the vacuum step of a blank, which is the same stack with a layer of HfO₂, less this stack's.", "check_against_measurements": "This method missed its check: for six elements, differences between mean shifts were 0.32 V off, where 0.25 was allowed and predicting no change gives 0.44. That supports a large change's direction, and not its size. The other quantities are unchecked. No measured shift was compared for Li.", "limits": "There is no silicon channel, gate metal or fixed charge, and the layer was put at the interface by hand. The potentials have no explicit long-range electrostatics. PET-MAD's energies favour large dipoles more than r²SCAN's do, so it probably exaggerates differences between layers. The slab's free faces can set its gap. The melt's height is fixed by an assumed volume for each oxide, which the added thickness mostly repeats.", "note": "This is one small glass. Its step scatters from glass to glass by 0.6 to 1.2 V, depending on the layer, so only the mean of many is a prediction. A state's shares are as the DFT code divides it among the atoms, and another division would give other shares.", "zero_of_the_shifts": "The blank only adds HfO₂ to HfO₂, which should shift nothing, yet its vacuum step lies 0.26 ± 0.05 V from that of the stack with no layer, for an unknown cause. So the zero of these shifts is unsure by about that much, and those from the blank were mostly more negative than the measured ones.", "threshold_shift_of_all_cells_V": {"mean": -0.517, "standard_error": 0.08, "cells": 126, "mean_from_the_stack_with_no_layer": -0.257}, "r2SCAN": {"vacuum_step_hafnia_less_silica_eV": -1.8, "slab_gap_eV": 4.053, "highest_filled_state_shares": {"Si": 0.02, "O": 0.95, "Hf": 0.01, "Ta": 0.02, "Li": 0.0}, "lowest_empty_state_shares": {"Si": 0.01, "O": 0.34, "Hf": 0.08, "Ta": 0.57, "Li": 0.01}, "threshold_shift_V": 0.184, "largest_force_left_eV_per_angstrom": 0.109, "dopants": {"Li": {"effective_coordination_number": 3.12, "oxygen_bond_angstrom": 1.959, "share_of_its_oxygens_on_Si": 0.33, "share_of_its_oxygens_on_Hf": 0.5}, "Ta": {"effective_coordination_number": 5.22, "oxygen_bond_angstrom": 1.971, "share_of_its_oxygens_on_Si": 0.37, "share_of_its_oxygens_on_Hf": 0.5}}, "Si_O_Si_bridges": 42, "oxygens_on_one_Si": 12, "O_O_bonds": 0}, "structure_from_the_learned_potentials": {"cell_angstrom": [10.5, 10.5, 29.0], "elements": "Si O Si O O O O O O Si O O O O Si Si O Si O Si O O O O Si O Si Si O O Si O O Si Si Si O O O Si O Si O O O Si Si Si Si O O O O O O O O O O O Si Si O O Si O O Si O O O O Hf O O O O O O O O O O O Hf Hf Hf O Hf O O O O O Hf Hf O O Hf O Hf O O O Hf O O O O Hf Hf O O Hf O O O O Hf Hf O O Hf Hf O O Hf O O Hf O O O Hf Hf O O O Hf O Hf O Hf O O O O O O O O O Ta Ta O Ta Li O O Ta Li O Ta Ta O O O O", "tags": "111010101100101011100001100001100000100110101101111001101110001000011100111121222112111212221112212122221211222122212111211211122111122112212222111111111111111111111111", "positions_angstrom": [[7.525, 9.604, 11.339], [2.039, 2.537, 10.635], [5.234, 9.627, 13.321], [9.895, 1.526, 6.138], [3.723, 9.134, 13.119], [2.95, 8.216, 5.416], [6.138, 8.651, 14.256], [3.954, 6.67, 8.841], [8.62, 2.404, 11.956], [9.635, 1.169, 11.768], [7.539, 0.433, 5.37], [5.524, 9.154, 5.341], [1.495, 7.685, 11.87], [8.316, 4.594, 7.782], [0.231, 0.58, 14.462], [4.426, 3.384, 8.664], [3.599, 2.02, 12.885], [7.187, 4.746, 8.903], [10.418, 1.136, 10.336], [0.412, 2.685, 6.681], [1.203, 8.597, 7.327], [1.874, 0.763, 8.306], [1.94, 2.366, 6.265], [6.987, 6.275, 9.39], [6.407, 7.189, 10.578], [10.326, 4.081, 6.116], [7.068, 9.426, 5.811], [8.041, 10.284, 8.411], [0.317, 2.795, 8.31], [5.454, 8.35, 9.947], [4.572, 1.942, 14.218], [9.375, 7.399, 7.362], [2.1, 6.208, 6.91], [9.219, 7.242, 5.744], [4.06, 9.236, 6.071], [2.875, 1.327, 7.116], [1.557, 10.14, 14.314], [3.12, 4.274, 8.336], [8.546, 5.795, 5.419], [7.574, 3.591, 11.723], [6.094, 9.912, 11.982], [1.636, 7.568, 6.138], [7.665, 7.99, 11.242], [5.764, 4.244, 8.311], [7.726, 3.909, 10.156], [3.432, 2.974, 11.502], [8.265, 1.59, 6.247], [4.122, 8.239, 9.063], [1.516, 7.674, 10.264], [4.446, 2.92, 10.216], [7.524, 10.293, 9.89], [0.289, 7.352, 5.211], [3.415, 0.221, 6.072], [7.55, 4.955, 12.664], [2.755, 8.661, 9.835], [9.588, 9.929, 8.075], [3.758, 4.421, 12.277], [6.044, 3.241, 12.105], [8.803, 10.286, 12.049], [7.849, 1.303, 7.825], [10.303, 8.498, 8.125], [2.657, 5.803, 8.385], [1.622, 6.18, 9.588], [7.112, 9.356, 7.443], [8.732, 4.411, 6.238], [4.313, 8.902, 7.622], [8.168, 8.371, 5.21], [1.094, 1.828, 9.421], [5.442, 0.586, 14.043], [0.099, 8.216, 9.69], [4.19, 2.051, 7.761], [7.878, 3.098, 5.745], [4.314, 10.311, 18.099], [5.941, 3.651, 18.002], [9.494, 8.677, 17.98], [9.515, 5.943, 18.19], [0.742, 4.293, 23.789], [4.2, 3.2, 20.028], [4.244, 4.294, 23.789], [0.743, 9.543, 23.79], [9.495, 1.884, 21.78], [4.288, 0.667, 19.952], [2.435, 0.747, 18.101], [7.743, 9.542, 23.789], [7.756, 9.913, 18.446], [2.723, 7.676, 16.65], [6.106, 7.305, 19.609], [4.245, 9.542, 23.789], [2.401, 7.185, 19.726], [5.994, 9.86, 21.97], [5.992, 1.886, 21.78], [9.495, 9.859, 21.969], [7.881, 8.489, 19.878], [4.617, 8.417, 16.534], [9.555, 8.418, 15.869], [2.493, 8.392, 23.36], [4.24, 7.102, 23.727], [1.109, 8.846, 16.677], [9.494, 3.142, 23.362], [8.179, 7.014, 15.357], [4.244, 5.727, 22.259], [7.746, 4.293, 23.79], [7.746, 7.101, 23.73], [4.245, 1.852, 23.737], [9.531, 7.325, 19.633], [2.493, 4.611, 21.971], [4.281, 6.461, 20.032], [5.761, 9.144, 18.881], [9.495, 4.606, 21.967], [5.994, 3.142, 23.363], [9.495, 8.391, 23.361], [7.673, 0.764, 20.087], [0.744, 7.1, 23.734], [4.245, 0.48, 22.264], [2.488, 7.138, 21.776], [9.522, 0.624, 18.24], [0.745, 1.852, 23.735], [0.64, 3.276, 19.853], [7.788, 4.769, 18.295], [0.773, 9.991, 18.467], [2.496, 1.89, 21.782], [5.668, 6.038, 14.646], [9.429, 2.08, 19.672], [2.494, 3.144, 23.364], [0.766, 0.747, 20.14], [0.207, 1.761, 15.563], [2.498, 2.231, 19.619], [5.995, 4.61, 21.972], [5.995, 7.135, 21.778], [5.89, 2.284, 19.693], [7.678, 5.978, 20.074], [0.782, 5.899, 20.078], [7.707, 3.312, 19.793], [7.745, 0.477, 22.262], [0.743, 5.729, 22.26], [0.161, 1.252, 12.992], [2.751, 7.194, 14.74], [7.744, 1.851, 23.732], [0.745, 0.479, 22.263], [6.521, 6.564, 17.697], [7.746, 5.726, 22.26], [9.497, 7.135, 21.778], [5.994, 8.392, 23.36], [2.495, 9.863, 21.972], [5.569, 6.369, 11.706], [2.063, 6.258, 17.901], [7.737, 1.78, 15.878], [5.48, 3.339, 14.508], [2.988, 8.733, 18.553], [9.475, 3.405, 18.038], [9.47, 4.007, 14.209], [2.314, 3.61, 18.105], [1.884, 8.381, 13.594], [9.517, 3.286, 15.802], [7.659, 4.181, 16.298], [6.196, 2.69, 16.37], [8.736, 5.722, 13.945], [4.395, 1.799, 15.883], [6.015, 1.108, 17.863], [6.352, 7.487, 15.782], [7.522, 0.044, 15.082], [7.425, 9.152, 16.533], [0.761, 4.581, 18.29], [5.534, 4.95, 12.992], [0.385, 4.502, 16.403], [0.214, 7.808, 14.317], [9.448, 10.144, 14.897], [0.739, 8.488, 19.838]]}, "structure_after_r2SCAN": {"cell_angstrom": [10.5, 10.5, 29.0], "elements": "Si O Si O O O O O O Si O O O O Si Si O Si O Si O O O O Si O Si Si O O Si O O Si Si Si O O O Si O Si O O O Si Si Si Si O O O O O O O O O O O Si Si O O Si O O Si O O O O Hf O O O O O O O O O O O Hf Hf Hf O Hf O O O O O Hf Hf O O Hf O Hf O O O Hf O O O O Hf Hf O O Hf O O O O Hf Hf O O Hf Hf O O Hf O O Hf O O O Hf Hf O O O Hf O Hf O Hf O O O O O O O O O Ta Ta O Ta Li O O Ta Li O Ta Ta O O O O", "tags": "111010101100101011100001100001100000100110101101111001101110001000011100111121222112111212221112212122221211222122212111211211122111122112212222111111111111111111111111", "positions_angstrom": [[7.533, 9.54, 11.319], [2.009, 2.508, 10.617], [5.225, 9.523, 13.239], [9.895, 1.526, 6.138], [3.732, 8.999, 12.992], [2.95, 8.216, 5.416], [6.151, 8.523, 14.122], [3.954, 6.67, 8.841], [8.576, 2.269, 11.887], [9.634, 1.072, 11.717], [7.539, 0.433, 5.37], [5.524, 9.154, 5.341], [1.484, 7.579, 11.817], [8.316, 4.594, 7.782], [0.251, 0.45, 14.381], [4.426, 3.384, 8.664], [3.538, 1.92, 12.848], [7.189, 4.731, 8.9], [10.419, 1.069, 10.293], [0.412, 2.685, 6.681], [1.203, 8.597, 7.327], [1.874, 0.763, 8.306], [1.94, 2.366, 6.265], [6.992, 6.262, 9.37], [6.378, 7.138, 10.566], [10.326, 4.081, 6.116], [7.068, 9.426, 5.811], [8.041, 10.284, 8.411], [0.317, 2.795, 8.31], [5.429, 8.322, 9.972], [4.486, 1.812, 14.19], [9.375, 7.399, 7.362], [2.1, 6.208, 6.91], [9.219, 7.242, 5.744], [4.06, 9.236, 6.071], [2.875, 1.327, 7.116], [1.58, 10.018, 14.227], [3.12, 4.274, 8.336], [8.546, 5.795, 5.419], [7.544, 3.47, 11.688], [6.116, 9.917, 11.952], [1.636, 7.568, 6.138], [7.629, 7.926, 11.257], [5.764, 4.244, 8.311], [7.699, 3.863, 10.142], [3.4, 2.899, 11.479], [8.265, 1.59, 6.247], [4.112, 8.238, 9.06], [1.497, 7.648, 10.221], [4.421, 2.881, 10.202], [7.528, 10.251, 9.885], [0.289, 7.352, 5.211], [3.415, 0.221, 6.072], [7.522, 4.822, 12.65], [2.727, 8.65, 9.811], [9.588, 9.929, 8.075], [3.737, 4.327, 12.269], [6.018, 3.113, 12.076], [8.845, 10.168, 12.012], [7.849, 1.303, 7.825], [10.303, 8.498, 8.125], [2.657, 5.803, 8.385], [1.596, 6.16, 9.557], [7.112, 9.356, 7.443], [8.732, 4.411, 6.238], [4.313, 8.902, 7.622], [8.168, 8.371, 5.21], [1.08, 1.803, 9.402], [5.35, 0.453, 14.018], [0.076, 8.205, 9.688], [4.19, 2.051, 7.761], [7.878, 3.098, 5.745], [4.325, 10.162, 17.889], [5.956, 3.515, 17.852], [9.504, 8.54, 17.842], [9.509, 5.81, 18.017], [0.742, 4.155, 23.618], [4.188, 3.064, 19.837], [4.243, 4.155, 23.618], [0.743, 9.404, 23.618], [9.495, 1.746, 21.608], [4.296, 0.536, 19.769], [2.437, 0.563, 17.936], [7.743, 9.403, 23.617], [7.761, 9.773, 18.307], [2.765, 7.524, 16.525], [6.103, 7.178, 19.452], [4.244, 9.404, 23.618], [2.411, 7.032, 19.564], [5.994, 9.721, 21.798], [5.992, 1.748, 21.609], [9.494, 9.72, 21.797], [7.885, 8.342, 19.728], [4.626, 8.359, 16.396], [9.573, 8.252, 15.741], [2.492, 8.253, 23.189], [4.24, 6.964, 23.556], [1.137, 8.659, 16.554], [9.494, 3.004, 23.191], [8.181, 6.87, 15.212], [4.244, 5.589, 22.088], [7.745, 4.154, 23.619], [7.746, 6.962, 23.558], [4.245, 1.714, 23.565], [9.537, 7.177, 19.467], [2.493, 4.473, 21.8], [4.288, 6.311, 19.881], [5.769, 9.016, 18.736], [9.494, 4.468, 21.796], [5.994, 3.003, 23.192], [9.494, 8.253, 23.189], [7.679, 0.626, 19.928], [0.743, 6.962, 23.562], [4.245, 0.342, 22.092], [2.488, 6.999, 21.604], [9.527, 0.484, 18.088], [0.744, 1.713, 23.564], [0.648, 3.143, 19.702], [7.797, 4.625, 18.149], [0.772, 9.84, 18.319], [2.495, 1.751, 21.61], [5.627, 5.914, 14.604], [9.436, 1.944, 19.508], [2.493, 3.005, 23.193], [0.771, 0.607, 19.972], [0.223, 1.615, 15.496], [2.504, 2.07, 19.435], [5.995, 4.471, 21.8], [5.994, 6.997, 21.606], [5.883, 2.142, 19.529], [7.674, 5.838, 19.908], [0.78, 5.751, 19.907], [7.716, 3.17, 19.641], [7.745, 0.339, 22.091], [0.743, 5.59, 22.088], [0.166, 1.162, 12.934], [2.784, 7.039, 14.627], [7.743, 1.712, 23.56], [0.745, 0.341, 22.092], [6.514, 6.438, 17.55], [7.746, 5.588, 22.089], [9.497, 6.996, 21.606], [5.993, 8.254, 23.188], [2.494, 9.725, 21.801], [5.553, 6.26, 11.658], [2.091, 6.085, 17.749], [7.763, 1.647, 15.69], [5.42, 3.2, 14.464], [3.028, 8.571, 18.418], [9.489, 3.267, 17.889], [9.508, 3.821, 14.042], [2.289, 3.409, 17.894], [1.909, 8.255, 13.517], [9.519, 3.146, 15.652], [7.681, 4.036, 16.154], [6.222, 2.53, 16.237], [8.843, 5.589, 13.8], [4.341, 1.651, 15.85], [6.057, 0.962, 17.7], [6.377, 7.369, 15.658], [7.552, -0.112, 14.946], [7.445, 9.019, 16.39], [0.776, 4.427, 18.125], [5.515, 4.843, 12.944], [0.37, 4.389, 16.241], [0.233, 7.64, 14.222], [9.484, 9.989, 14.801], [0.751, 8.336, 19.679]]}, "run_times": ["melt and quench of 2 cells with the learned potential PET-MAD, 64 runs (168 atoms): 2,199 to 11,601 s each on 4 vCPUs (AMD EPYC, Intel Xeon).", "r²SCAN relaxation, 127 runs (168 atoms): 124 to 690 s each on 16 vCPUs (AMD EPYC, Intel Xeon).", "HSE06 single point, 4 runs (168 atoms): 436 to 1,161 s each on 16 vCPUs (AMD EPYC, Intel Xeon)."]}